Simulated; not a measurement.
{"material": "Be on N-terminated diamond(001)", "family": "contacts to diamond", "design": {"semiconductor": "diamond", "face": "(001)", "contact": "Be", "termination": "N"}, "name": "Be on N-terminated diamond(001)", "semiconductor": "diamond", "semiconductor_face": "(001)", "contact": "Be", "contact_structure": "hcp", "contact_space_group": "P6_3/mmc", "spin": "none, so any magnetic order is left out", "terminating_element": "N", "segregated_element": null, "method": "Periodic cells of alternating semiconductor and contact, each with two interfaces and its own orientation of the contact, which takes the strain. The learned potential PET-MAD chose each cell's endings and arrangement. Our DFT code then relaxed all but the semiconductor's middle in r²SCAN (PAW, 480 eV). A barrier joins r²SCAN's Fermi level to the bulk's HSE06 band edges through the electrostatic potential in that middle, with spin–orbit coupling in the valence edge. It and the interface energy are means of the cell's two interfaces. The interface energy is against the bulk semiconductor and the strained contact, whose strain energy is the learned potential's, at the chemical potentials given, which are in the middle of any range that is left free, and against the pure element for any added atoms. That with no reservoir has each cell at the potentials that favour it least, of those that the two crystals allow. A relaxation has settled once its forces are under 0.12 eV/Å and the next step promises under 0.03 eV, or once they are under 0.35 eV/Å and two steps have gained under 0.03 eV.", "check_against_measurements": {"summary": "This method failed its comparison with measurements on such contacts. Against published hole barriers of 38 contacts on bare or terminated diamond, it was 0.62 eV off (root mean square), and 0.31 eV too high on average. The difference between two contacts or terminations was 0.66 eV off, which ties with the 0.67 eV of predicting none. Compounds and interface energies are unchecked. That comparison came before terminated faces were made to keep their order, and a rerun of most of those cases was no better. The calculated gap is 5.30 eV, against a measured 5.47 (as quoted by Baumann and Nemanich, Journal of Applied Physics 83, 2072, 1998). So these values are this method's, and aren't known to be a real contact's.", "properties": {}}, "notes": ["every interface is clean and at 0 K; the search lets the outer 3 to 4 Å of each crystal mix, which for a reactive metal can take up most or all of the contact, as that may be only 11 Å thick", "the search is short and can miss the lowest arrangement, and the barriers have no image lowering or band bending", "the k-mesh is shifted to leave out the zone's centre, so states at a band's very edge aren't sampled; a negative barrier means that the Fermi level lies in the band, and its size is rough", "VASP supplied the band edges' small steps from the k-mesh to the true extrema, and the spin–orbit shift", "each face has one terminating atom for each of its outer atoms, and the search favoured arrangements that keep that layer on it under the contact"], "electron_barrier_eV": 2.89, "hole_barrier_eV": 2.41, "hse06_band_gap_eV": 5.3, "interface_energy_J_per_m2": 0.9, "interface_energy_with_no_reservoir_J_per_m2": 0.9, "values_are": "means over the cells", "cells_without_a_result": 0, "barrier_standard_error_eV": 0.16, "barrier_standard_error_is": "from these cells' scatter", "chemical_potentials_against_the_elements_eV": {"C": 0.0, "Be": 0.0}, "cells": [{"contact_face": "(0001)", "contact_strains_percent": [2.2, -6.9], "area_angstrom2": 50.7, "formula": "C168Be100N16", "electron_barrier_eV": 2.73, "hole_barrier_eV": 2.57, "interface_energy_J_per_m2": 0.67, "rough_electron_barriers_at_the_semiconductors_upper_and_lower_faces_from_the_field_in_its_middle_eV": [2.82, 2.64], "k_mesh": [6, 4, 1], "largest_force_eV_per_angstrom": 0.287, "relaxation_settled": true, "thickest_mixed_layer_angstrom": 0.0, "contact_atoms": 100, "contact_atoms_over_3.6_angstrom_from_the_semiconductors": 84, "structure_from_the_learned_potential": {"lattice_angstrom": [[2.518, 5.035, 0.0], [-7.553, 5.035, 0.0], [-2.062, 3.992, 36.147]], "species": ["Be", "Be", "Be", "Be", "Be", "Be", "Be", "Be", "Be", "Be", "Be", "Be", "Be", "Be", "Be", "Be", "Be", "Be", "Be", "Be", "N", "N", "N", "N", "N", "N", "N", "N", "C", "C", "C", "C", "C", "C", "C", "C", "C", "C", "C", "C", "C", "C", "C", "C", "C", "C", "C", "C", "C", "C", "C", "C", "C", "C", "C", "C", "C", "C", "C", "C", "C", "C", "C", "C", "C", "C", "C", "C", "C", "C", "C", "C", "C", "C", "C", "C", "C", "C", "C", "C", "C", "C", "C", "C", "C", "C", "C", "C", "C", "C", "C", "C", "C", "C", "C", "C", "C", "C", "C", "C", "C", "C", "C", "C", "C", "C", "C", "C", "C", "C", "C", "C", "C", "C", "C", "C", "C", "C", "C", "C", "C", "C", "C", "C", "C", "C", "C", "C", "C", "C", "C", "C", "C", "C", "C", "C", "C", "C", "C", "C", "C", "C", "C", "C", "C", "C", "C", "C", "C", "C", "C", "C", "C", "C", "C", "C", "C", "C", "C", "C", "C", "C", "C", "C", "C", "C", "C", "C", "C", "C", "C", "C", "C", "C", "C", "C", "C", "C", "C", "C", "C", "C", "C", "C", "C", "C", "C", "C", "C", "C", "C", "C", "C", "C", "C", "C", "N", "N", "N", "N", "N", "N", "N", "N", "Be", "Be", "Be", "Be", "Be", "Be", "Be", "Be", "Be", "Be", "Be", "Be", "Be", "Be", "Be", "Be", "Be", "Be", "Be", "Be", "Be", "Be", "Be", "Be", "Be", "Be", "Be", "Be", "Be", "Be", "Be", "Be", "Be", "Be", "Be", "Be", "Be", "Be", "Be", "Be", "Be", "Be", "Be", "Be", "Be", "Be", "Be", "Be", "Be", "Be", "Be", "Be", "Be", "Be", "Be", "Be", "Be", "Be", "Be", "Be", "Be", "Be", "Be", "Be", "Be", "Be", "Be", "Be", "Be", "Be", "Be", "Be", "Be", "Be", "Be", "Be", "Be", "Be", "Be", "Be"], "cartesian_positions_angstrom": [[-5.729, 5.311, -13.708], [-5.501, 7.377, -13.683], [-1.765, 4.86, -13.73], [-1.976, 2.799, -13.691], [-3.449, 8.268, -13.638], [-1.564, 6.925, -13.653], [2.259, 4.42, -13.589], [0.322, 5.748, -13.574], [-3.673, 6.144, -13.576], [-3.876, 4.0, -13.58], [-0.066, 1.49, -13.482], [0.127, 3.625, -13.468], [-1.215, 5.107, -11.721], [-3.756, 2.645, -11.713], [1.223, 2.516, -11.716], [1.257, 5.012, -11.712], [-6.334, 4.968, -11.723], [-3.769, 5.045, -11.711], [-1.224, 2.479, -11.716], [-3.788, 7.447, -11.714], [-5.044, 7.536, -10.658], [-5.046, 5.028, -10.666], [-2.515, 7.558, -10.659], [-2.502, 5.048, -10.663], [-2.506, 2.534, -10.657], [2.514, 5.015, -10.638], [0.011, 5.046, -10.635], [0.005, 2.507, -10.628], [-5.044, 6.284, -9.782], [-5.031, 3.777, -9.781], [-5.037, 8.8, -9.77], [-2.511, 6.299, -9.782], [0.003, 1.248, -9.76], [0.013, 6.304, -9.77], [-2.497, 3.788, -9.781], [0.002, 3.774, -9.762], [-3.777, 6.3, -8.901], [-6.292, 6.28, -8.886], [-3.764, 3.779, -8.901], [-3.77, 8.805, -8.897], [1.26, 3.772, -8.886], [-1.252, 6.296, -8.9], [-1.252, 3.789, -8.881], [-1.252, 1.251, -8.884], [-3.771, 7.556, -8.003], [-3.767, 2.516, -8.01], [-6.288, 5.024, -7.999], [-3.777, 5.038, -8.016], [1.258, 2.512, -8.005], [-1.261, 5.045, -7.994], [1.263, 5.028, -7.993], [-1.257, 2.516, -8.006], [-2.509, 7.555, -7.118], [-5.027, 5.031, -7.114], [-5.036, 7.547, -7.122], [-2.525, 5.036, -7.113], [-2.511, 2.518, -7.114], [0.006, -0.003, -7.11], [0.001, 2.516, -7.117], [0.002, 5.037, -7.112], [-2.509, 6.297, -6.226], [-5.035, 6.295, -6.226], [-5.043, 3.774, -6.224], [0.002, 6.296, -6.225], [-5.035, 8.802, -6.23], [-2.509, 3.773, -6.223], [0.005, 3.774, -6.228], [0.004, 1.259, -6.226], [-3.777, 3.779, -5.344], [-3.772, 6.287, -5.34], [-1.252, 6.301, -5.331], [-1.255, 1.256, -5.338], [-3.783, 8.805, -5.332], [-1.248, 3.777, -5.332], [-6.293, 6.295, -5.334], [1.262, 3.781, -5.337], [-3.779, 7.543, -4.448], [-3.774, 2.527, -4.448], [-1.262, 2.513, -4.45], [-3.776, 5.032, -4.448], [-1.259, 5.038, -4.448], [-6.294, 5.034, -4.449], [1.258, 5.037, -4.446], [1.262, 2.521, -4.45], [-5.036, 7.553, -3.561], [-7.553, 5.036, -3.561], [-2.518, 5.036, -3.561], [-2.518, 7.553, -3.561], [-5.036, 5.036, -3.561], [0.0, 2.518, -3.561], [0.0, 5.036, -3.561], [-2.518, 2.518, -3.561], [-5.036, 8.812, -2.67], [0.0, 1.259, -2.67], [-2.518, 6.294, -2.67], [-5.036, 3.777, -2.67], [-5.036, 6.294, -2.67], [0.0, 3.777, -2.67], [0.0, 6.294, -2.67], [-2.518, 3.777, -2.67], [-3.777, 6.294, -1.78], [-3.777, 8.812, -1.78], [-1.259, 3.777, -1.78], [-1.259, 6.294, -1.78], [-3.777, 3.777, -1.78], [-6.294, 6.294, -1.78], [1.259, 3.777, -1.78], [-1.259, 1.259, -1.78], [-3.777, 7.553, -0.89], [-6.294, 5.036, -0.89], [-1.259, 5.036, -0.89], [-3.777, 2.518, -0.89], [-3.777, 5.036, -0.89], [-6.294, 7.553, -0.89], [1.259, 5.036, -0.89], [-1.259, 2.518, -0.89], [-2.518, 5.036, 0.0], [-2.518, 7.553, 0.0], [0.0, 2.518, 0.0], [0.0, 5.036, 0.0], [-2.518, 2.518, 0.0], [-5.036, 5.036, 0.0], [-5.036, 7.553, 0.0], [-7.553, 5.036, 0.0], [-2.518, 6.294, 0.89], [-5.036, 3.777, 0.89], [0.0, 3.777, 0.89], [0.0, 6.294, 0.89], [-2.518, 3.777, 0.89], [-5.036, 6.294, 0.89], [-5.036, 8.812, 0.89], [0.0, 1.259, 0.89], [-1.259, 3.777, 1.78], [-1.259, 6.294, 1.78], [-6.294, 6.294, 1.78], [1.259, 3.777, 1.78], [-1.259, 1.259, 1.78], [-3.777, 3.777, 1.78], [-3.777, 6.294, 1.78], [-3.777, 8.812, 1.78], [-1.259, 5.036, 2.67], [-1.259, 7.553, 2.67], [-6.294, 7.553, 2.67], [1.259, 5.036, 2.67], [-1.259, 2.518, 2.67], [-3.777, 5.036, 2.67], [-3.777, 7.553, 2.67], [-6.294, 5.036, 2.67], [0.0, 2.518, 3.561], [0.0, 5.036, 3.561], [-5.036, 5.036, 3.561], [-5.036, 7.553, 3.561], [-7.553, 5.036, 3.561], [-2.518, 2.518, 3.561], [-2.518, 5.036, 3.561], [-2.518, 7.553, 3.561], [0.002, 6.295, 4.445], [-2.516, 6.295, 4.449], [-0.004, 3.775, 4.449], [-2.52, 3.778, 4.448], [-0.001, 1.259, 4.451], [-5.037, 8.811, 4.452], [-5.035, 3.778, 4.451], [-5.033, 6.294, 4.45], [-1.257, 6.296, 5.332], [-1.261, 3.778, 5.334], [-3.778, 3.777, 5.337], [-3.776, 6.294, 5.34], [-3.778, 8.808, 5.343], [-6.292, 6.296, 5.336], [1.257, 3.774, 5.335], [-1.258, 1.255, 5.336], [-1.254, 5.038, 6.221], [-3.779, 5.037, 6.23], [-1.259, 7.555, 6.22], [-1.26, 2.516, 6.216], [1.264, 5.03, 6.226], [-6.293, 7.551, 6.227], [-3.775, 7.55, 6.237], [-6.289, 5.038, 6.229], [-2.519, 2.515, 7.098], [0.005, 5.028, 7.106], [0.0, 2.51, 7.108], [-2.516, 5.037, 7.104], [-5.029, 10.061, 7.124], [-5.035, 5.038, 7.13], [-5.038, 7.55, 7.13], [-2.512, 7.558, 7.117], [-0.005, 6.291, 7.979], [-0.012, 3.766, 7.985], [-2.519, 3.776, 7.978], [-2.508, 6.298, 7.988], [-0.009, 1.252, 7.998], [-5.041, 8.804, 8.02], [-5.023, 3.782, 8.011], [-5.031, 6.297, 8.023], [-1.269, 3.774, 8.837], [-1.273, 1.254, 8.852], [-1.256, 6.294, 8.846], [1.237, 3.768, 8.881], [-3.762, 3.785, 8.871], [-3.755, 6.305, 8.886], [-6.31, 6.285, 8.895], [-3.77, 8.814, 8.893], [-1.329, 2.519, 9.922], [1.107, 5.043, 9.922], [-3.672, 2.508, 9.92], [-1.254, 5.02, 9.924], [-3.627, 5.053, 9.939], [1.112, 2.503, 9.954], [-3.644, 7.572, 9.954], [-6.326, 5.021, 9.966], [-0.05, 6.337, 11.589], [-2.453, 3.399, 11.644], [-0.174, 4.246, 11.695], [-2.288, 5.486, 11.752], [-0.339, 2.162, 11.796], [-2.086, 7.595, 11.813], [1.974, 5.1, 11.862], [-3.85, 8.872, 11.884], [-6.111, 5.947, 11.91], [-5.845, 8.04, 11.934], [-4.108, 6.766, 11.898], [-4.367, 4.668, 11.886], [-1.519, 4.373, 13.543], [-1.728, 2.287, 13.565], [0.579, 5.238, 13.589], [-3.424, 5.637, 13.614], [-3.624, 3.53, 13.562], [-1.307, 6.464, 13.525], [-5.311, 6.902, 13.672], [-5.53, 4.803, 13.671], [-3.218, 7.74, 13.648], [0.357, 3.152, 13.615], [0.146, 1.053, 13.626], [-5.094, 9.013, 13.648], [-2.365, 3.416, 15.361], [-0.062, 6.356, 15.356], [-0.276, 4.26, 15.372], [-4.252, 4.656, 15.398], [-1.942, 7.599, 15.386], [-2.153, 5.508, 15.373], [-6.153, 5.926, 15.415], [-3.84, 8.856, 15.411], [-4.045, 6.754, 15.406], [-0.489, 2.16, 15.39], [1.817, 5.095, 15.404], [-5.946, 8.03, 15.414], [-1.525, 4.384, 17.16], [-1.737, 2.288, 17.16], [0.57, 5.228, 17.164], [-3.408, 5.643, 17.172], [-3.62, 3.544, 17.167], [-1.313, 6.481, 17.16], [-5.3, 6.906, 17.183], [-5.508, 4.806, 17.18], [-3.198, 7.742, 17.175], [0.36, 3.131, 17.172], [0.152, 1.033, 17.178], [-5.092, 9.005, 17.182], [-2.371, 3.412, 18.948], [-0.065, 6.348, 18.94], [-0.277, 4.248, 18.943], [-4.254, 4.669, 18.952], [-1.944, 7.608, 18.956], [-2.158, 5.511, 18.955], [-6.15, 5.925, 18.954], [-3.841, 8.863, 18.946], [-4.048, 6.766, 18.945], [-0.487, 2.148, 18.949], [1.822, 5.085, 18.954], [-5.94, 8.023, 18.957], [-1.553, 4.396, 20.737], [-1.756, 2.301, 20.732], [0.562, 5.228, 20.726], [-3.407, 5.64, 20.733], [-3.632, 3.542, 20.752], [-1.332, 6.485, 20.744], [-5.288, 6.907, 20.729], [-5.488, 4.809, 20.716], [-3.182, 7.74, 20.712], [0.358, 3.118, 20.736], [0.15, 1.02, 20.746], [-5.095, 9.0, 20.739]]}, "structure_relaxed_in_r2scan": {"lattice_angstrom": [[2.518, 5.035, 0.0], [-7.553, 5.035, 0.0], [-2.066, 3.986, 36.231]], "species": ["Be", "Be", "Be", "Be", "Be", "Be", "Be", "Be", "Be", "Be", "Be", "Be", "Be", "Be", "Be", "Be", "Be", "Be", "Be", "Be", "N", "N", "N", "N", "N", "N", "N", "N", "C", "C", "C", "C", "C", "C", "C", "C", "C", "C", "C", "C", "C", "C", "C", "C", "C", "C", "C", "C", "C", "C", "C", "C", "C", "C", "C", "C", "C", "C", "C", "C", "C", "C", "C", "C", "C", "C", "C", "C", "C", "C", "C", "C", "C", "C", "C", "C", "C", "C", "C", "C", "C", "C", "C", "C", "C", "C", "C", "C", "C", "C", "C", "C", "C", "C", "C", "C", "C", "C", "C", "C", "C", "C", "C", "C", "C", "C", "C", "C", "C", "C", "C", "C", "C", "C", "C", "C", "C", "C", "C", "C", "C", "C", "C", "C", "C", "C", "C", "C", "C", "C", "C", "C", "C", "C", "C", "C", "C", "C", "C", "C", "C", "C", "C", "C", "C", "C", "C", "C", "C", "C", "C", "C", "C", "C", "C", "C", "C", "C", "C", "C", "C", "C", "C", "C", "C", "C", "C", "C", "C", "C", "C", "C", "C", "C", "C", "C", "C", "C", "C", "C", "C", "C", "C", "C", "C", "C", "C", "C", "C", "C", "C", "C", "C", "C", "C", "C", "N", "N", "N", "N", "N", "N", "N", "N", "Be", "Be", "Be", "Be", "Be", "Be", "Be", "Be", "Be", "Be", "Be", "Be", "Be", "Be", "Be", "Be", "Be", "Be", "Be", "Be", "Be", "Be", "Be", "Be", "Be", "Be", "Be", "Be", "Be", "Be", "Be", "Be", "Be", "Be", "Be", "Be", "Be", "Be", "Be", "Be", "Be", "Be", "Be", "Be", "Be", "Be", "Be", "Be", "Be", "Be", "Be", "Be", "Be", "Be", "Be", "Be", "Be", "Be", "Be", "Be", "Be", "Be", "Be", "Be", "Be", "Be", "Be", "Be", "Be", "Be", "Be", "Be", "Be", "Be", "Be", "Be", "Be", "Be", "Be", "Be"], "cartesian_positions_angstrom": [[-5.703, 5.341, -13.731], [-5.475, 7.385, -13.717], [-1.762, 4.882, -13.752], [-1.965, 2.827, -13.706], [-3.426, 8.301, -13.654], [-1.562, 6.943, -13.682], [2.272, 4.402, -13.608], [0.329, 5.792, -13.573], [-3.648, 6.162, -13.58], [-3.87, 4.008, -13.585], [-0.05, 1.476, -13.46], [0.122, 3.661, -13.435], [-1.213, 5.076, -11.724], [-3.762, 2.661, -11.732], [1.212, 2.546, -11.716], [1.253, 5.019, -11.717], [-6.331, 4.981, -11.735], [-3.77, 5.06, -11.741], [-1.213, 2.47, -11.709], [-3.78, 7.438, -11.738], [-5.045, 7.541, -10.661], [-5.045, 5.032, -10.669], [-2.514, 7.558, -10.66], [-2.502, 5.046, -10.662], [-2.503, 2.528, -10.652], [2.513, 5.02, -10.645], [0.008, 5.038, -10.634], [0.002, 2.51, -10.612], [-5.041, 6.282, -9.798], [-5.046, 3.778, -9.802], [-5.039, 8.8, -9.788], [-2.504, 6.302, -9.799], [0.0, 1.243, -9.773], [0.007, 6.299, -9.781], [-2.514, 3.79, -9.792], [-0.002, 3.779, -9.768], [-3.77, 6.291, -8.915], [-6.294, 6.287, -8.898], [-3.785, 3.785, -8.91], [-3.778, 8.804, -8.902], [1.258, 3.769, -8.892], [-1.255, 6.303, -8.898], [-1.261, 3.779, -8.894], [-1.254, 1.259, -8.888], [-3.773, 7.544, -8.018], [-3.778, 2.527, -8.016], [-6.299, 5.03, -8.012], [-3.78, 5.04, -8.015], [1.261, 2.51, -8.007], [-1.261, 5.039, -8.009], [1.256, 5.031, -8.004], [-1.258, 2.52, -8.003], [-2.518, 7.553, -7.123], [-5.04, 5.029, -7.122], [-5.03, 7.552, -7.124], [-2.521, 5.038, -7.12], [-2.521, 2.516, -7.122], [-0.002, -0.003, -7.115], [0.003, 2.514, -7.116], [-0.004, 5.038, -7.115], [-2.518, 6.296, -6.231], [-5.03, 6.293, -6.236], [-5.03, 3.773, -6.229], [-0.002, 6.297, -6.225], [-5.03, 8.807, -6.228], [-2.513, 3.774, -6.233], [0.004, 3.775, -6.23], [0.003, 1.257, -6.225], [-3.77, 3.779, -5.342], [-3.776, 6.291, -5.342], [-1.261, 6.293, -5.339], [-1.258, 1.258, -5.34], [-3.771, 8.812, -5.34], [-1.254, 3.778, -5.343], [-6.286, 6.293, -5.344], [1.262, 3.778, -5.341], [-3.776, 7.551, -4.454], [-3.777, 2.519, -4.454], [-1.258, 2.519, -4.453], [-3.777, 5.035, -4.45], [-1.259, 5.034, -4.451], [-6.294, 5.036, -4.452], [1.259, 5.035, -4.45], [1.259, 2.518, -4.454], [-5.036, 7.553, -3.561], [-7.553, 5.036, -3.561], [-2.518, 5.036, -3.561], [-2.518, 7.553, -3.561], [-5.036, 5.036, -3.561], [0.0, 2.518, -3.561], [0.0, 5.036, -3.561], [-2.518, 2.518, -3.561], [-5.036, 8.812, -2.67], [0.0, 1.259, -2.67], [-2.518, 6.294, -2.67], [-5.036, 3.777, -2.67], [-5.036, 6.294, -2.67], [0.0, 3.777, -2.67], [0.0, 6.294, -2.67], [-2.518, 3.777, -2.67], [-3.777, 6.294, -1.78], [-3.777, 8.812, -1.78], [-1.259, 3.777, -1.78], [-1.259, 6.294, -1.78], [-3.777, 3.777, -1.78], [-6.294, 6.294, -1.78], [1.259, 3.777, -1.78], [-1.259, 1.259, -1.78], [-3.777, 7.553, -0.89], [-6.294, 5.036, -0.89], [-1.259, 5.036, -0.89], [-3.777, 2.518, -0.89], [-3.777, 5.036, -0.89], [-6.294, 7.553, -0.89], [1.259, 5.036, -0.89], [-1.259, 2.518, -0.89], [-2.518, 5.036, 0.0], [-2.518, 7.553, 0.0], [0.0, 2.518, 0.0], [0.0, 5.036, 0.0], [-2.518, 2.518, 0.0], [-5.036, 5.036, 0.0], [-5.036, 7.553, 0.0], [-7.553, 5.036, 0.0], [-2.518, 6.294, 0.89], [-5.036, 3.777, 0.89], [0.0, 3.777, 0.89], [0.0, 6.294, 0.89], [-2.518, 3.777, 0.89], [-5.036, 6.294, 0.89], [-5.036, 8.812, 0.89], [0.0, 1.259, 0.89], [-1.259, 3.777, 1.78], [-1.259, 6.294, 1.78], [-6.294, 6.294, 1.78], [1.259, 3.777, 1.78], [-1.259, 1.259, 1.78], [-3.777, 3.777, 1.78], [-3.777, 6.294, 1.78], [-3.777, 8.812, 1.78], [-1.259, 5.036, 2.67], [-1.259, 7.553, 2.67], [-6.294, 7.553, 2.67], [1.259, 5.036, 2.67], [-1.259, 2.518, 2.67], [-3.777, 5.036, 2.67], [-3.777, 7.553, 2.67], [-6.294, 5.036, 2.67], [0.0, 2.518, 3.561], [0.0, 5.036, 3.561], [-5.036, 5.036, 3.561], [-5.036, 7.553, 3.561], [-7.553, 5.036, 3.561], [-2.518, 2.518, 3.561], [-2.518, 5.036, 3.561], [-2.518, 7.553, 3.561], [0.001, 6.294, 4.447], [-2.517, 6.295, 4.45], [-0.002, 3.776, 4.449], [-2.52, 3.778, 4.448], [0.0, 1.257, 4.451], [-5.039, 8.813, 4.452], [-5.041, 3.778, 4.451], [-5.033, 6.295, 4.452], [-1.259, 6.296, 5.337], [-1.261, 3.772, 5.336], [-3.783, 3.778, 5.338], [-3.777, 6.298, 5.344], [-3.781, 8.81, 5.346], [-6.292, 6.292, 5.344], [1.258, 3.773, 5.343], [-1.258, 1.26, 5.338], [-1.262, 5.034, 6.221], [-3.78, 5.038, 6.232], [-1.261, 7.556, 6.227], [-1.258, 2.515, 6.23], [1.262, 5.033, 6.228], [-6.297, 7.548, 6.238], [-3.779, 7.555, 6.243], [-6.298, 5.034, 6.24], [-2.52, 2.515, 7.106], [-0.001, 5.026, 7.104], [-0.001, 2.504, 7.122], [-2.52, 5.033, 7.113], [-5.038, 10.062, 7.133], [-5.038, 5.033, 7.135], [-5.039, 7.546, 7.139], [-2.518, 7.555, 7.125], [-0.005, 6.288, 7.98], [-0.006, 3.767, 7.994], [-2.515, 3.773, 7.991], [-2.505, 6.295, 8.002], [-0.013, 1.247, 8.018], [-5.048, 8.802, 8.03], [-5.03, 3.778, 8.023], [-5.037, 6.29, 8.036], [-1.263, 3.774, 8.836], [-1.283, 1.259, 8.85], [-1.246, 6.286, 8.841], [1.234, 3.774, 8.883], [-3.76, 3.774, 8.864], [-3.757, 6.293, 8.888], [-6.312, 6.287, 8.903], [-3.776, 8.81, 8.902], [-1.327, 2.529, 9.941], [1.114, 5.055, 9.949], [-3.666, 2.491, 9.94], [-1.238, 5.023, 9.941], [-3.617, 5.024, 9.965], [1.103, 2.517, 9.98], [-3.669, 7.554, 9.986], [-6.348, 5.026, 9.993], [-0.018, 6.33, 11.607], [-2.469, 3.412, 11.649], [-0.114, 4.224, 11.682], [-2.302, 5.509, 11.749], [-0.288, 2.144, 11.783], [-2.092, 7.608, 11.827], [2.016, 5.097, 11.86], [-3.825, 8.871, 11.938], [-6.079, 5.95, 11.946], [-5.806, 8.045, 11.936], [-4.09, 6.766, 11.945], [-4.36, 4.671, 11.91], [-1.482, 4.4, 13.564], [-1.71, 2.313, 13.58], [0.59, 5.261, 13.608], [-3.373, 5.659, 13.666], [-3.573, 3.559, 13.614], [-1.261, 6.494, 13.57], [-5.277, 6.925, 13.709], [-5.494, 4.825, 13.711], [-3.178, 7.761, 13.694], [0.376, 3.172, 13.643], [0.174, 1.072, 13.668], [-5.062, 9.033, 13.689], [-2.326, 3.441, 15.408], [-0.024, 6.38, 15.401], [-0.24, 4.283, 15.411], [-4.208, 4.689, 15.446], [-1.898, 7.629, 15.433], [-2.11, 5.536, 15.421], [-6.118, 5.952, 15.455], [-3.803, 8.886, 15.455], [-4.004, 6.786, 15.452], [-0.454, 2.183, 15.425], [1.852, 5.118, 15.438], [-5.911, 8.053, 15.45], [-1.498, 4.404, 17.201], [-1.71, 2.308, 17.203], [0.596, 5.245, 17.21], [-3.387, 5.664, 17.226], [-3.594, 3.565, 17.214], [-1.285, 6.501, 17.202], [-5.275, 6.925, 17.225], [-5.486, 4.828, 17.23], [-3.178, 7.764, 17.23], [0.386, 3.147, 17.217], [0.179, 1.049, 17.218], [-5.066, 9.022, 17.22], [-2.33, 3.435, 18.996], [-0.022, 6.374, 18.982], [-0.232, 4.276, 18.985], [-4.22, 4.697, 19.009], [-1.91, 7.633, 19.016], [-2.12, 5.534, 19.01], [-6.117, 5.95, 19.0], [-3.808, 8.887, 18.993], [-4.016, 6.793, 18.998], [-0.444, 2.179, 18.995], [1.863, 5.116, 19.003], [-5.906, 8.05, 19.006], [-1.529, 4.407, 20.787], [-1.736, 2.314, 20.783], [0.584, 5.244, 20.78], [-3.376, 5.649, 20.801], [-3.607, 3.55, 20.8], [-1.31, 6.493, 20.789], [-5.261, 6.932, 20.771], [-5.454, 4.832, 20.774], [-3.149, 7.755, 20.785], [0.379, 3.132, 20.79], [0.167, 1.035, 20.786], [-5.072, 9.02, 20.77]]}}, {"contact_face": "(10-10)", "contact_strains_percent": [4.8, -0.1], "area_angstrom2": 50.7, "formula": "C144Be72N16", "electron_barrier_eV": 3.04, "hole_barrier_eV": 2.25, "interface_energy_J_per_m2": 1.14, "k_mesh": [4, 4, 1], "largest_force_eV_per_angstrom": 0.281, "relaxation_settled": true, "thickest_mixed_layer_angstrom": 0.0, "contact_atoms": 72, "contact_atoms_over_3.6_angstrom_from_the_semiconductors": 52, "structure_from_the_learned_potential": {"lattice_angstrom": [[5.035, 5.035, 0.0], [-5.035, 5.035, 0.0], [-1.681, 2.072, 29.968]], "species": ["Be", "Be", "Be", "Be", "Be", "Be", "Be", "Be", "Be", "Be", "Be", "Be", "Be", "Be", "Be", "Be", "Be", "Be", "Be", "Be", "Be", "Be", "Be", "Be", "N", "N", "N", "N", "N", "N", "N", "N", "C", "C", "C", "C", "C", "C", "C", "C", "C", "C", "C", "C", "C", "C", "C", "C", "C", "C", "C", "C", "C", "C", "C", "C", "C", "C", "C", "C", "C", "C", "C", "C", "C", "C", "C", "C", "C", "C", "C", "C", "C", "C", "C", "C", "C", "C", "C", "C", "C", "C", "C", "C", "C", "C", "C", "C", "C", "C", "C", "C", "C", "C", "C", "C", "C", "C", "C", "C", "C", "C", "C", "C", "C", "C", "C", "C", "C", "C", "C", "C", "C", "C", "C", "C", "C", "C", "C", "C", "C", "C", "C", "C", "C", "C", "C", "C", "C", "C", "C", "C", "C", "C", "C", "C", "C", "C", "C", "C", "C", "C", "C", "C", "C", "C", "C", "C", "C", "C", "C", "C", "C", "C", "C", "C", "C", "C", "C", "C", "C", "C", "C", "C", "C", "C", "C", "C", "C", "C", "C", "C", "C", "C", "C", "C", "N", "N", "N", "N", "N", "N", "N", "N", "Be", "Be", "Be", "Be", "Be", "Be", "Be", "Be", "Be", "Be", "Be", "Be", "Be", "Be", "Be", "Be", "Be", "Be", "Be", "Be", "Be", "Be", "Be", "Be", "Be", "Be", "Be", "Be", "Be", "Be", "Be", "Be", "Be", "Be", "Be", "Be", "Be", "Be", "Be", "Be", "Be", "Be", "Be", "Be", "Be", "Be", "Be", "Be"], "cartesian_positions_angstrom": [[3.951, 4.568, -13.384], [1.435, 7.085, -13.383], [-1.832, 3.824, -13.364], [0.686, 1.306, -13.365], [-0.197, 5.535, -13.252], [2.321, 3.018, -13.252], [0.22, 8.204, -11.947], [2.737, 5.687, -11.942], [-1.504, 6.844, -11.836], [1.013, 4.327, -11.835], [-0.601, 2.478, -11.836], [-3.118, 4.996, -11.835], [-0.14, 0.298, -11.703], [-2.657, 2.816, -11.698], [-1.123, 4.632, -11.485], [1.397, 2.113, -11.485], [-0.05, 6.282, -10.059], [2.465, 3.76, -10.065], [0.02, 8.886, -9.954], [2.546, 6.37, -9.943], [0.022, 3.694, -9.941], [-2.491, 6.207, -9.936], [0.02, 1.269, -9.895], [-2.505, 3.785, -9.882], [1.251, 6.3, -8.935], [3.767, 3.782, -8.937], [1.263, 3.756, -8.878], [-1.25, 6.276, -8.868], [-1.236, 1.278, -8.857], [-3.777, 3.786, -8.857], [-3.768, 6.27, -8.853], [-1.246, 3.753, -8.845], [1.259, 5.031, -8.04], [-1.259, 7.55, -8.024], [1.242, 7.545, -8.024], [3.773, 5.036, -8.017], [1.271, 2.505, -8.003], [-1.247, 5.026, -7.988], [-3.772, 5.029, -7.988], [-1.253, 2.512, -7.972], [2.51, 5.042, -7.138], [-0.007, 7.555, -7.13], [0.014, 5.038, -7.125], [2.513, 7.548, -7.126], [2.525, 2.514, -7.124], [-5.039, 5.035, -7.119], [0.015, 2.511, -7.102], [-2.513, 5.037, -7.111], [2.513, 3.772, -6.242], [0.003, 6.291, -6.234], [0.004, 8.814, -6.238], [0.009, 3.779, -6.228], [-2.509, 6.3, -6.218], [2.514, 6.288, -6.24], [-2.517, 3.779, -6.228], [-0.001, 1.257, -6.22], [-1.259, 3.776, -5.34], [3.78, 3.775, -5.352], [-1.256, 6.296, -5.337], [-1.263, 1.26, -5.339], [1.262, 8.812, -5.342], [1.264, 3.775, -5.339], [-3.773, 6.296, -5.333], [1.258, 6.295, -5.343], [3.778, 5.034, -4.457], [-1.26, 2.514, -4.449], [-1.258, 5.035, -4.45], [-1.26, 7.557, -4.453], [1.26, 5.037, -4.452], [1.26, 7.551, -4.45], [-3.777, 5.032, -4.452], [1.259, 2.519, -4.45], [0.0, 0.0, -3.561], [0.0, 2.518, -3.561], [-2.518, 2.518, -3.561], [-2.518, 5.036, -3.561], [2.518, 2.518, -3.561], [2.518, 5.036, -3.561], [0.0, 5.036, -3.561], [0.0, 7.553, -3.561], [0.0, 1.259, -2.67], [0.0, 3.777, -2.67], [-2.518, 3.777, -2.67], [-2.518, 6.294, -2.67], [2.518, 3.777, -2.67], [2.518, 6.294, -2.67], [0.0, 6.294, -2.67], [0.0, 8.812, -2.67], [-3.777, 3.777, -1.78], [1.259, 1.259, -1.78], [-1.259, 1.259, -1.78], [-1.259, 3.777, -1.78], [-1.259, 6.294, -1.78], [3.777, 3.777, -1.78], [1.259, 3.777, -1.78], [1.259, 6.294, -1.78], [-3.777, 5.036, -0.89], [1.259, 2.518, -0.89], [-1.259, 2.518, -0.89], [-1.259, 5.036, -0.89], [-1.259, 7.553, -0.89], [3.777, 5.036, -0.89], [1.259, 5.036, -0.89], [1.259, 7.553, -0.89], [-2.518, 2.518, 0.0], [-2.518, 5.036, 0.0], [0.0, 0.0, 0.0], [0.0, 2.518, 0.0], [0.0, 5.036, 0.0], [0.0, 7.553, 0.0], [2.518, 2.518, 0.0], [2.518, 5.036, 0.0], [-2.518, 3.777, 0.89], [-2.518, 6.294, 0.89], [0.0, 1.259, 0.89], [0.0, 3.777, 0.89], [0.0, 6.294, 0.89], [0.0, 8.812, 0.89], [2.518, 3.777, 0.89], [2.518, 6.294, 0.89], [-1.259, 1.259, 1.78], [-1.259, 3.777, 1.78], [-3.777, 3.777, 1.78], [1.259, 1.259, 1.78], [1.259, 3.777, 1.78], [1.259, 6.294, 1.78], [-1.259, 6.294, 1.78], [3.777, 3.777, 1.78], [-1.259, 2.518, 2.67], [-1.259, 5.036, 2.67], [-3.777, 5.036, 2.67], [1.259, 2.518, 2.67], [1.259, 5.036, 2.67], [1.259, 7.553, 2.67], [-1.259, 7.553, 2.67], [3.777, 5.036, 2.67], [0.0, 0.0, 3.561], [0.0, 2.518, 3.561], [-2.518, 2.518, 3.561], [-2.518, 5.036, 3.561], [2.518, 2.518, 3.561], [2.518, 5.036, 3.561], [0.0, 5.036, 3.561], [0.0, 7.553, 3.561], [-2.513, 6.296, 4.447], [-2.515, 3.777, 4.453], [2.514, 6.292, 4.452], [0.011, 3.776, 4.445], [-0.004, 1.257, 4.446], [-0.003, 6.292, 4.454], [0.001, 8.816, 4.447], [2.518, 3.777, 4.454], [-1.248, 3.772, 5.332], [-1.261, 1.261, 5.334], [1.261, 8.812, 5.333], [-1.261, 6.292, 5.347], [1.253, 6.291, 5.347], [3.774, 3.784, 5.34], [1.262, 3.783, 5.343], [-3.771, 6.302, 5.336], [-3.775, 5.039, 6.212], [-1.26, 2.512, 6.218], [3.772, 5.039, 6.231], [-1.246, 5.035, 6.234], [1.258, 2.524, 6.233], [-1.267, 7.56, 6.239], [1.253, 7.553, 6.228], [1.259, 5.045, 6.247], [2.52, 7.567, 7.095], [-5.032, 5.032, 7.091], [-2.507, 5.042, 7.099], [0.005, 2.515, 7.097], [2.514, 5.049, 7.137], [-0.008, 7.56, 7.122], [-2.525, 7.569, 7.131], [-0.0, 5.033, 7.143], [-2.52, 3.777, 7.954], [0.022, 1.247, 7.955], [2.532, 6.325, 7.964], [-0.013, 8.829, 7.966], [-0.003, 3.758, 7.981], [-2.509, 6.294, 7.971], [-0.004, 6.31, 8.039], [2.49, 3.794, 8.037], [-1.236, 1.275, 8.994], [-3.774, 3.794, 8.992], [-3.746, 6.217, 9.046], [-1.247, 3.695, 9.043], [3.781, 3.863, 9.056], [1.286, 6.383, 9.055], [1.197, 3.771, 9.171], [-1.309, 6.289, 9.164], [-2.386, 4.623, 10.612], [0.135, 2.107, 10.613], [3.629, 5.331, 10.797], [1.108, 7.848, 10.797], [-4.386, 4.986, 10.934], [-1.867, 2.468, 10.935], [-2.764, 6.836, 10.951], [-0.249, 4.319, 10.95], [-1.049, 8.199, 11.038], [1.471, 5.682, 11.038], [1.058, 2.997, 12.383], [-1.46, 5.514, 12.383], [-3.1, 3.801, 12.49], [-0.582, 1.284, 12.49], [0.17, 7.061, 12.458], [2.688, 4.543, 12.457], [-1.916, 7.537, 12.912], [0.602, 5.019, 12.911], [-3.529, 5.914, 12.873], [-1.012, 3.397, 12.874], [-0.237, 9.195, 12.814], [2.281, 6.677, 12.814], [-0.642, 6.274, 14.28], [1.876, 3.757, 14.28], [-2.288, 4.619, 14.333], [0.23, 2.101, 14.332], [1.049, 7.96, 14.32], [3.567, 5.442, 14.32], [-2.711, 6.717, 14.795], [-0.193, 4.199, 14.795], [-4.398, 5.028, 14.723], [-1.88, 2.51, 14.723], [-1.065, 8.368, 14.78], [1.452, 5.85, 14.779], [-1.432, 5.487, 16.212], [1.086, 2.969, 16.212], [-3.17, 3.741, 16.245], [-0.652, 1.223, 16.245], [0.175, 7.102, 16.17], [2.693, 4.584, 16.169]]}, "structure_relaxed_in_r2scan": {"lattice_angstrom": [[5.035, 5.035, 0.0], [-5.035, 5.035, 0.0], [-1.671, 2.036, 29.884]], "species": ["Be", "Be", "Be", "Be", "Be", "Be", "Be", "Be", "Be", "Be", "Be", "Be", "Be", "Be", "Be", "Be", "Be", "Be", "Be", "Be", "Be", "Be", "Be", "Be", "N", "N", "N", "N", "N", "N", "N", "N", "C", "C", "C", "C", "C", "C", "C", "C", "C", "C", "C", "C", "C", "C", "C", "C", "C", "C", "C", "C", "C", "C", "C", "C", "C", "C", "C", "C", "C", "C", "C", "C", "C", "C", "C", "C", "C", "C", "C", "C", "C", "C", "C", "C", "C", "C", "C", "C", "C", "C", "C", "C", "C", "C", "C", "C", "C", "C", "C", "C", "C", "C", "C", "C", "C", "C", "C", "C", "C", "C", "C", "C", "C", "C", "C", "C", "C", "C", "C", "C", "C", "C", "C", "C", "C", "C", "C", "C", "C", "C", "C", "C", "C", "C", "C", "C", "C", "C", "C", "C", "C", "C", "C", "C", "C", "C", "C", "C", "C", "C", "C", "C", "C", "C", "C", "C", "C", "C", "C", "C", "C", "C", "C", "C", "C", "C", "C", "C", "C", "C", "C", "C", "C", "C", "C", "C", "C", "C", "C", "C", "C", "C", "C", "C", "N", "N", "N", "N", "N", "N", "N", "N", "Be", "Be", "Be", "Be", "Be", "Be", "Be", "Be", "Be", "Be", "Be", "Be", "Be", "Be", "Be", "Be", "Be", "Be", "Be", "Be", "Be", "Be", "Be", "Be", "Be", "Be", "Be", "Be", "Be", "Be", "Be", "Be", "Be", "Be", "Be", "Be", "Be", "Be", "Be", "Be", "Be", "Be", "Be", "Be", "Be", "Be", "Be", "Be"], "cartesian_positions_angstrom": [[4.048, 4.528, -13.432], [1.53, 7.045, -13.432], [-1.738, 3.777, -13.451], [0.779, 1.259, -13.451], [-0.111, 5.477, -13.356], [2.406, 2.96, -13.356], [0.332, 8.152, -11.904], [2.85, 5.634, -11.904], [-1.443, 6.902, -11.793], [1.075, 4.384, -11.793], [-0.539, 2.485, -11.765], [-3.056, 5.003, -11.765], [-0.056, 0.306, -11.759], [-2.574, 2.823, -11.759], [-1.057, 4.657, -11.553], [1.461, 2.139, -11.553], [-0.033, 6.277, -10.016], [2.485, 3.759, -10.017], [0.009, 8.874, -9.955], [2.525, 6.355, -9.954], [0.012, 3.723, -9.927], [-2.506, 6.242, -9.926], [0.017, 1.262, -9.912], [-2.499, 3.78, -9.912], [1.248, 6.298, -8.902], [3.767, 3.782, -8.906], [1.265, 3.764, -8.865], [-1.253, 6.285, -8.864], [-1.26, 1.273, -8.858], [-3.776, 3.793, -8.858], [-3.771, 6.28, -8.842], [-1.252, 3.761, -8.842], [1.259, 5.031, -8.022], [-1.256, 7.554, -8.023], [1.253, 7.557, -8.023], [3.769, 5.038, -8.02], [1.266, 2.511, -7.997], [-1.253, 5.03, -8.0], [-3.775, 5.033, -7.987], [-1.262, 2.514, -7.988], [2.516, 5.045, -7.128], [0.001, 7.555, -7.129], [0.003, 5.042, -7.124], [2.51, 7.552, -7.118], [2.524, 2.518, -7.124], [-5.041, 5.037, -7.121], [0.001, 2.516, -7.114], [-2.513, 5.034, -7.112], [2.516, 3.78, -6.239], [0.001, 6.297, -6.231], [-0.006, 8.814, -6.235], [0.008, 3.779, -6.234], [-2.518, 6.295, -6.229], [2.517, 6.298, -6.228], [-2.516, 3.776, -6.227], [-0.0, 1.259, -6.228], [-1.253, 3.777, -5.342], [3.772, 3.776, -5.343], [-1.26, 6.295, -5.342], [-1.257, 1.258, -5.338], [1.256, 8.811, -5.345], [1.261, 3.776, -5.34], [-3.778, 6.291, -5.337], [1.259, 6.297, -5.339], [3.776, 5.034, -4.45], [-1.259, 2.52, -4.451], [-1.258, 5.035, -4.451], [-1.259, 7.553, -4.452], [1.259, 5.035, -4.452], [1.258, 7.557, -4.45], [-3.777, 5.031, -4.45], [1.259, 2.517, -4.451], [0.0, 0.0, -3.561], [0.0, 2.518, -3.561], [-2.518, 2.518, -3.561], [-2.518, 5.036, -3.561], [2.518, 2.518, -3.561], [2.518, 5.036, -3.561], [0.0, 5.036, -3.561], [0.0, 7.553, -3.561], [0.0, 1.259, -2.67], [0.0, 3.777, -2.67], [-2.518, 3.777, -2.67], [-2.518, 6.294, -2.67], [2.518, 3.777, -2.67], [2.518, 6.294, -2.67], [0.0, 6.294, -2.67], [0.0, 8.812, -2.67], [-3.777, 3.777, -1.78], [1.259, 1.259, -1.78], [-1.259, 1.259, -1.78], [-1.259, 3.777, -1.78], [-1.259, 6.294, -1.78], [3.777, 3.777, -1.78], [1.259, 3.777, -1.78], [1.259, 6.294, -1.78], [-3.777, 5.036, -0.89], [1.259, 2.518, -0.89], [-1.259, 2.518, -0.89], [-1.259, 5.036, -0.89], [-1.259, 7.553, -0.89], [3.777, 5.036, -0.89], [1.259, 5.036, -0.89], [1.259, 7.553, -0.89], [-2.518, 2.518, 0.0], [-2.518, 5.036, 0.0], [0.0, 0.0, 0.0], [0.0, 2.518, 0.0], [0.0, 5.036, 0.0], [0.0, 7.553, 0.0], [2.518, 2.518, 0.0], [2.518, 5.036, 0.0], [-2.518, 3.777, 0.89], [-2.518, 6.294, 0.89], [0.0, 1.259, 0.89], [0.0, 3.777, 0.89], [0.0, 6.294, 0.89], [0.0, 8.812, 0.89], [2.518, 3.777, 0.89], [2.518, 6.294, 0.89], [-1.259, 1.259, 1.78], [-1.259, 3.777, 1.78], [-3.777, 3.777, 1.78], [1.259, 1.259, 1.78], [1.259, 3.777, 1.78], [1.259, 6.294, 1.78], [-1.259, 6.294, 1.78], [3.777, 3.777, 1.78], [-1.259, 2.518, 2.67], [-1.259, 5.036, 2.67], [-3.777, 5.036, 2.67], [1.259, 2.518, 2.67], [1.259, 5.036, 2.67], [1.259, 7.553, 2.67], [-1.259, 7.553, 2.67], [3.777, 5.036, 2.67], [0.0, 0.0, 3.561], [0.0, 2.518, 3.561], [-2.518, 2.518, 3.561], [-2.518, 5.036, 3.561], [2.518, 2.518, 3.561], [2.518, 5.036, 3.561], [0.0, 5.036, 3.561], [0.0, 7.553, 3.561], [-2.52, 6.295, 4.451], [-2.517, 3.776, 4.449], [2.515, 6.294, 4.45], [0.001, 3.778, 4.45], [0.003, 1.258, 4.45], [-0.006, 6.295, 4.452], [0.002, 8.812, 4.449], [2.518, 3.777, 4.452], [-1.256, 3.776, 5.34], [-1.26, 1.256, 5.334], [1.259, 8.81, 5.338], [-1.264, 6.296, 5.346], [1.253, 6.294, 5.341], [3.776, 3.776, 5.341], [1.259, 3.78, 5.344], [-3.774, 6.295, 5.344], [-3.774, 5.032, 6.225], [-1.256, 2.514, 6.22], [3.773, 5.033, 6.228], [-1.259, 5.037, 6.234], [1.262, 2.522, 6.235], [-1.263, 7.557, 6.24], [1.254, 7.55, 6.229], [1.254, 5.04, 6.24], [2.519, 7.548, 7.097], [-5.035, 5.032, 7.1], [-2.513, 5.03, 7.113], [0.004, 2.512, 7.108], [2.511, 5.038, 7.126], [-0.007, 7.553, 7.128], [-2.52, 7.554, 7.134], [-0.005, 5.035, 7.134], [-2.511, 3.761, 7.952], [0.006, 1.246, 7.952], [2.515, 6.308, 7.965], [-0.0, 8.824, 7.965], [0.003, 3.766, 7.974], [-2.516, 6.286, 7.975], [-0.014, 6.3, 8.015], [2.505, 3.784, 8.014], [-1.243, 1.254, 9.018], [-3.759, 3.77, 9.018], [-3.768, 6.242, 9.041], [-1.25, 3.725, 9.04], [3.785, 3.843, 9.059], [1.266, 6.36, 9.06], [1.221, 3.767, 9.132], [-1.298, 6.285, 9.132], [-2.334, 4.65, 10.682], [0.184, 2.132, 10.682], [3.702, 5.324, 10.851], [1.185, 7.841, 10.85], [-4.336, 4.996, 10.874], [-1.817, 2.48, 10.874], [-2.718, 6.88, 10.912], [-0.201, 4.361, 10.912], [-0.944, 8.131, 11.003], [1.573, 5.612, 11.003], [1.152, 2.884, 12.528], [-1.366, 5.401, 12.528], [-2.985, 3.714, 12.565], [-0.468, 1.196, 12.565], [0.259, 6.973, 12.477], [2.777, 4.455, 12.477], [-1.812, 7.469, 12.85], [0.705, 4.952, 12.85], [-3.413, 5.818, 12.761], [-0.895, 3.3, 12.763], [-0.114, 9.106, 12.694], [2.404, 6.588, 12.692], [-0.544, 6.233, 14.335], [1.973, 3.716, 14.335], [-2.234, 4.561, 14.406], [0.283, 2.043, 14.406], [1.122, 7.928, 14.379], [3.64, 5.41, 14.379], [-2.641, 6.662, 14.64], [-0.123, 4.144, 14.641], [-4.346, 4.979, 14.567], [-1.828, 2.461, 14.567], [-0.967, 8.334, 14.641], [1.551, 5.817, 14.641], [-1.32, 5.404, 16.227], [1.197, 2.887, 16.227], [-3.042, 3.656, 16.285], [-0.524, 1.139, 16.285], [0.281, 7.039, 16.146], [2.799, 4.522, 16.146]]}}], "run_times": ["structure search with the learned potential PET-MAD, 4 runs (192 to 284 atoms): 1,346 to 2,406 s each on 16 vCPUs (AMD EPYC, Intel Xeon).", "r²SCAN relaxation in our DFT code, 2 runs (232 to 284 atoms): 353 to 526 s each on 16 vCPUs (Intel Xeon).", "r²SCAN single point in our DFT code, 2 runs (232 to 284 atoms): 1,207 to 1,256 s each on 16 vCPUs (Intel Xeon)."]}